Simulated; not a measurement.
{"formula": "TbDyNBrCl2", "space_group": "C2/m", "property": "refractive index and optical absorption", "method": {"name": "r²SCAN+rVV10 by independent particles, moved to HSE06's gap, without excitons, local fields, phonons or spin–orbit coupling", "program": "our DFT code", "known_error": "We have no test with 4f electrons held in the core, and in our tests on 54 other crystals with direct gaps over 1.2 eV, it missed the refractive index measured below the gap by 3% on average."}, "notes": ["The 4f electrons of Tb and Dy are held in the core, so every transition from or to them is missing, and the real crystal can absorb light below these onsets.", "The onsets share the error of HSE06's gap. In our tests on six semiconductors with 4f electrons in the core, HSE06's gap was narrower than the measured one, mostly an edge of absorption, by 0.35 eV on average and by up to 0.6.", "Coordinates of k are in the reciprocal axes of the conventional cell.", "The remaining notes are on the crystal's structure and ground state.", "Tb and Dy are calculated as trivalent, with their 4f electrons held in the core, so those moments and levels are left out. Their PAW files are pslibrary's, regenerated with an added f projector that was set by agreement with VASP.", "The gap in r²SCAN+rVV10 is usually too narrow, but the 4f levels that are left out, above all Pr's and Tb's, can really lie inside a wide gap, and make the real one narrower still."], "caution": "The crystal's structure or ground state is in some doubt; see the notes after the results.", "values": {"refractive_index_at_long_wavelengths": 2.05, "electronic_permittivity": 4.19, "refractive_index_at_589_nm": 2.1, "refractive_index_at_589_nm_by_polarisation": {"at 22° from a": 2.07, "along b": 2.11, "at 51° from c": 2.13}, "birefringence_at_long_wavelengths": 0.053, "birefringence_at_589_nm": 0.062, "abbe_number": 26, "onset_of_direct_absorption_at_1_per_μm_eV": 3.6, "onset_above_band_gap_eV": 0.79, "onset_of_direct_absorption_at_10_per_μm_eV": 4.4, "direct_absorption_at_589_nm_per_μm": 0, "efficiency_of_an_ideal_solar_cell_0.5_μm_thick_by_direct_absorption_percent": 0.6}, "structure": {"cell": {"a": 15.795, "b": 3.833, "c": 10.315, "beta": 118.92}, "sites": [["Tb", "4i", 0.1362, 0, 0.2949], ["Dy", "4i", 0.4136, 0, 0.0496], ["N", "4i", 0.426, 0, 0.8426], ["Br", "4i", 0.0538, 0, 0.7224], ["Cl", "4i", 0.2206, 0, 0.1085], ["Cl", "4i", 0.3338, 0, 0.4797]], "relaxed_in": "r²SCAN+rVV10", "starting_structure": "a calculated one from the Open Quantum Materials Database"}, "ground_state": {"method": "r²SCAN+rVV10", "program": "our DFT code", "energy_above_hull_meV_per_atom": 5, "magnetic_order_without_4f_moments": "none"}, "notes_on_the_results": {"notes": ["Every transition is moved up by 0.76 eV, which makes the least direct gap 3.51 eV, as in HSE06. The band gap in HSE06 is 2.81 eV, and without phonons nothing is absorbed between the two.", "The transition across r²SCAN+rVV10's least direct gap, at the zone-boundary point k = (1, 0, 0), is forbidden or nearly so: its Kane energy 2|p|²/m is under 0.01 eV. The first transition at that point whose mean Kane energy is 1 eV or more lies 0.64 eV higher.", "Some polarisation reaches 1 per μm at 3.52 eV, and each has done so by 3.87 eV. But they don't all reach it at once until 4.12 eV.", "Up to 11 eV, the mean ε₂, smoothed by 0.1 eV, has peaks of 1.2 at 4.5 eV, 4.5 at 6.6 eV and 7.2 at 8.9 eV.", "Sunlight (AM1.5G) offers 3.0 mA/cm² above the band gap of 2.81 eV, of which a film 500 nm thick on a mirror, with no reflection at its front, absorbs 0.3 by direct transitions. With only the radiative loss of a perfect absorber with that gap, a film's efficiency would be 0.6%. With so indirect a gap a real film also absorbs with a phonon's help, as silicon does, and could be far more efficient.", "The remaining notes are on the crystal's structure and ground state.", "The crystal's strongest bonds, judged by their lengths, formed layers before its relaxation, and now form a three-dimensional network."]}, "run_times": {"this_property": ["Our DFT code, HSE06 single point with band energies (12 atoms, 36 k-points, bands at 3 k-points): 2.9 min on 16 vCPUs (Intel Xeon).", "Our DFT code, r²SCAN+rVV10 single point with independent-particle optics (12 atoms, 81 k-points, 120 bands, k·p interpolation between the k-points): 2.4 min on 4 vCPUs (Intel Xeon).", "Our DFT code, r²SCAN+rVV10 single point with independent-particle optics (12 atoms, 81 k-points, 1 k-point for the optics, 44 empty bands): 66 s on 4 vCPUs (Intel Xeon).", "Together these used 60 vCPU-minutes."]}}